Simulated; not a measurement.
{"film": "organosilicate glass (SiCOH) with one methyl group to three Si", "gas": "CO", "method": "Plane-wave PAW DFT in VASP 6.6.1, at Γ, in fixed periodic cells with one neutral molecule or atom of the gas. The learned potential PET-MAD-S 1.6, with D3, proposed the sites and paths, and chose the optimiser's steps. Any structure here was then relaxed on r²SCAN+rVV10's own forces, with a cutoff of 400 eV and VASP's standard PAW datasets for most non-metals. Those settings also gave the vibrations, and leave multiple bonds such as N₂'s about 1% too long. Energies are single points at those structures, with more accurate datasets and a cutoff of 600 eV, in r²SCAN+rVV10, rev-vdW-DF2, PBE0-D3(BJ) and r²SCAN. The last lacks long-range dispersion, and any of them may prefer another site or path than the first's. Spin is assumed to be absent. Energies have no zero-point or thermal term, unless they say so.", "cells": "The film is modelled by 5 periodic cells, with no surface, which were chosen from 12 for a low energy and a wide gap. Each was built from chosen groups, with no dangling bond, by Wooten, Winer and Weaire's bond switching on our own rough springs, at a chosen 1.72 g/cm³, so its chemistry is assumed, and a deposited film has more defects. The learned potential PET-MAD-S 1.6 then relaxed each, with or without a brief anneal, and kept whichever of 60 or more local disturbances lowered it, and r²SCAN+rVV10 relaxed it to zero stress. This case tried 5 of them, with their atoms relaxed again in VASP.", "check_against_measurements": "This case has no verdict of its own. r²SCAN+rVV10's medians, with zero-point energy, were compared with measurements by marks that were set beforehand. For He, Ne, H₂, O₂, Ar and N₂ in plain, melt-quenched amorphous SiO₂ they're 0.07 eV from silica glass's heats of solution on average, and five bind too strongly. That passes the mark of 0.1 eV, but is 64% of their mean size, so it shows little more than that they're small. SiO₂ of ordinary density that was built by bond switching does the same.", "known_errors": "These are in r²SCAN+rVV10, with percentages of the values' mean size. A case's cells scatter by 0.12 eV (33%) on average, as a standard deviation, so a median of five is itself rough. In cells of 22 films, nearly all of light elements, eight k-points, relaxing at the final settings, or single points in a second code (our DFT code) each moved the value by at most 0.006 eV (under 2%) on average, as did eight copies of the cell with one molecule, in the learned potential. A harder search from another seed found a site more than 0.05 eV lower in 1 of 30 cells, by 0.38 eV (57% of that one).", "film_alone": {"atoms_in_a_cell": {"Si": 30, "C": 10, "O": 55, "H": 30}, "density_g_per_cm3": 1.81, "median_gap_at_Γ_eV": {"r²SCAN+rVV10": 6.2, "rev-vdW-DF2": 5.37, "PBE0-D3(BJ)": 8.0, "r²SCAN": 6.34}}, "definitions": "A cell's energy of solution is that of moving one molecule or atom from the vacuum to the lowest site found in that cell, and is negative where it binds. The gas has to stay whole, with no new covalent bond, though it may bind to a metal's ion, and H₂O, NH₃, HF and H₂ to any cation. The potential relaxed it from dozens of starts in each cell, and r²SCAN+rVV10 from the lowest few of those. A real film also has rare sites that cells so small lack, which could hold the first of a gas more tightly. The gas's vibrations are harmonic, with the film held. One whose force constant is negative or under 0.05 eV/Å² is listed as soft, and is raised to that wherever it's used. The film's strain energy is that of its atoms as they stand, with the gas taken away, minus the relaxed film's. Two of the film's atoms count as bonded up to 0.33 Å beyond their covalent radii's sum, but not a metal to a metal, Si or Ge, nor two cations that only share an edge. A bond is listed as broken or made only if their distance also changes by more than 0.5 Å.", "cells_with_a_value": 5, "doubts": ["Some of these results are doubtful; see the notes after them."], "free_gas_in_r²SCAN+rVV10": {"bonds_Å": [1.135], "wavenumbers_per_cm": [2190]}, "median_energy_of_solution_eV": {"r²SCAN+rVV10": -0.26, "rev-vdW-DF2": -0.24, "PBE0-D3(BJ)": -0.27, "r²SCAN": -0.07}, "methods_with_dispersion_agree": {"on_the_sign": true, "spread_eV": 0.03, "as_a_percent_of_r²SCAN+rVV10's": 12}, "r²SCAN+rVV10's_median_with_the_gas's_zero-point_energy_eV": -0.24, "by_cell": {"cell 1": {"energy_above_the_free_gas_eV": {"r²SCAN+rVV10": -0.24, "rev-vdW-DF2": -0.22, "PBE0-D3(BJ)": -0.25, "r²SCAN": -0.07}, "r²SCAN+rVV10": {"zero-point_energy_above_the_free_gas's_eV": 0.02, "gas's_wavenumbers_per_cm": ["soft", 60, 70, 90, 100, 2190], "gas's_bonds_Å": [1.136], "nearest_contacts_Å": "C···H 2.91, O···H 2.97, O···O 3.06, O···H 3.08, O···H 3.09, C···O 3.14", "gas's_Bader_charge": 0.0, "from_its_centre_to_the_untouched_film's_nearest_atom_Å": 3.03, "film's_largest_move_Å": "H 0.13", "film's_strain_energy_eV": 0.0, "film's_bonds_changed": "none", "gas's_atoms_from_its_centre_Å": "O 0.18 0.11 -0.44; C -0.24 -0.15 0.58", "film's_atoms_within_4_Å_of_that_centre": "H 2.64 1.52 0.46; O -0.14 -2.81 -1.29; H 1.79 -1.92 1.68; O -2.30 2.14 -0.07; H 2.01 2.58 -0.81; O -3.38 -0.15 -0.71; H 1.36 -0.79 -3.14; Si -3.09 1.35 -1.22; O -2.17 1.37 -2.54; C 2.59 2.56 0.12; H -0.67 2.60 2.52; O -2.65 -2.64 -0.36; H 2.05 3.14 0.87; H 1.02 -3.49 1.38; C 1.98 -2.99 1.55; Si 1.18 -3.05 -2.25"}}, "cell 2": {"energy_above_the_free_gas_eV": {"r²SCAN+rVV10": -0.25, "rev-vdW-DF2": -0.21, "PBE0-D3(BJ)": -0.24, "r²SCAN": -0.05}, "r²SCAN+rVV10": {"zero-point_energy_above_the_free_gas's_eV": 0.03, "gas's_wavenumbers_per_cm": ["soft", 70, 90, 120, 150, 2170], "gas's_bonds_Å": [1.138], "nearest_contacts_Å": "C···H 2.69, O···H 2.76, C···O 2.96, C···H 2.98, O···H 3.01, C···O 3.20", "gas's_Bader_charge": -0.01, "from_its_centre_to_the_untouched_film's_nearest_atom_Å": 2.58, "film's_largest_move_Å": "H 0.16", "film's_strain_energy_eV": 0.01, "film's_bonds_changed": "none", "gas's_atoms_from_its_centre_Å": "O 0.12 -0.42 0.21; C -0.16 0.57 -0.28", "film's_atoms_within_4_Å_of_that_centre": "H -2.35 -0.72 -1.18; O 0.31 1.87 2.34; H -0.65 -0.82 -2.87; H 0.62 -1.94 -2.35; H 2.37 -2.01 0.39; O 2.09 0.67 -2.67; O 2.26 0.18 2.62; H 3.40 -0.66 -0.15; C 0.23 -1.38 -3.20; O -3.13 1.66 0.40; O 1.99 2.80 -1.06; H -3.00 -1.59 1.26; C 3.32 -1.49 0.56; C -3.32 -0.39 -1.56; Si 1.57 1.47 3.28; Si -0.98 2.81 2.62"}}, "cell 3": {"energy_above_the_free_gas_eV": {"r²SCAN+rVV10": -0.28, "rev-vdW-DF2": -0.27, "PBE0-D3(BJ)": -0.3, "r²SCAN": -0.1}, "r²SCAN+rVV10": {"zero-point_energy_above_the_free_gas's_eV": 0.02, "gas's_wavenumbers_per_cm": [30, 50, 60, 80, 120, 2190], "gas's_bonds_Å": [1.136], "nearest_contacts_Å": "C···H 2.93, C···H 3.17, O···O 3.20, C···O 3.22, C···H 3.40, O···O 3.42", "gas's_Bader_charge": 0.0, "from_its_centre_to_the_untouched_film's_nearest_atom_Å": 3.34, "film's_largest_move_Å": "H 0.08", "film's_strain_energy_eV": 0.0, "film's_bonds_changed": "none", "gas's_atoms_from_its_centre_Å": "O -0.19 -0.08 0.44; C 0.25 0.10 -0.59", "film's_atoms_within_4_Å_of_that_centre": "H -0.30 2.32 -2.41; O -1.96 -2.74 0.38; O -2.92 -1.04 -1.39; O 2.13 -2.48 -1.02; H -2.04 2.06 -2.17; O 3.63 -0.39 -0.33; O -0.37 -3.28 -1.61; Si -3.22 -1.81 0.01; O -3.46 -0.75 1.21; H 1.17 0.90 -3.52; O -1.84 2.08 2.62; C -1.27 2.32 -2.91; Si 1.14 -3.15 -2.16"}}, "cell 4": {"energy_above_the_free_gas_eV": {"r²SCAN+rVV10": -0.28, "rev-vdW-DF2": -0.3, "PBE0-D3(BJ)": -0.32, "r²SCAN": -0.1}, "r²SCAN+rVV10": {"zero-point_energy_above_the_free_gas's_eV": 0.02, "gas's_wavenumbers_per_cm": ["soft", 40, 50, 80, 90, 2190], "gas's_bonds_Å": [1.136], "nearest_contacts_Å": "O···H 2.89, O···H 3.14, C···H 3.22, O···O 3.27, C···O 3.36, C···O 3.38", "gas's_Bader_charge": 0.0, "from_its_centre_to_the_untouched_film's_nearest_atom_Å": 3.27, "film's_largest_move_Å": "H 0.09", "film's_strain_energy_eV": 0.0, "film's_bonds_changed": "none", "gas's_atoms_from_its_centre_Å": "O 0.43 -0.21 -0.10; C -0.57 0.28 0.13", "film's_atoms_within_4_Å_of_that_centre": "H 0.69 -2.15 2.36; H 2.76 0.05 -1.79; O 0.71 -1.06 -3.24; O -2.59 -2.43 -0.05; H -0.56 3.02 1.82; H 0.64 -3.38 1.09; C 0.41 -3.19 2.14; O -3.84 -0.12 -0.54; O 1.24 1.57 -3.38; O -1.92 1.86 -2.96; O -3.38 -0.85 1.94"}}, "cell 5": {"energy_above_the_free_gas_eV": {"r²SCAN+rVV10": -0.26, "rev-vdW-DF2": -0.24, "PBE0-D3(BJ)": -0.27, "r²SCAN": -0.07}, "r²SCAN+rVV10": {"zero-point_energy_above_the_free_gas's_eV": 0.02, "gas's_wavenumbers_per_cm": [40, 50, 70, 90, 110, 2180], "gas's_bonds_Å": [1.137], "nearest_contacts_Å": "C···H 2.87, O···H 2.88, C···H 2.95, O···H 3.01, O···H 3.02, C···H 3.03", "gas's_Bader_charge": -0.01, "from_its_centre_to_the_untouched_film's_nearest_atom_Å": 2.81, "film's_largest_move_Å": "H 0.22", "film's_strain_energy_eV": 0.01, "film's_bonds_changed": "none", "gas's_atoms_from_its_centre_Å": "O -0.22 0.35 0.26; C 0.29 -0.47 -0.35", "film's_atoms_within_4_Å_of_that_centre": "H 2.70 1.07 0.64; H -1.84 0.82 -2.24; H -2.40 -1.66 0.77; H -3.08 0.63 0.13; H -1.71 -2.62 -0.53; H 3.14 -0.53 0.00; H -1.15 -0.57 -3.09; O 0.47 -2.33 2.49; C 3.54 0.44 0.32; O 0.64 0.10 3.53; C -1.53 0.45 -3.22; C -2.42 -2.65 0.31; H 0.43 -3.39 -1.20; O 1.15 1.49 -3.18; O -1.74 -1.00 3.13; H 0.98 3.35 1.39; Si -0.20 -1.29 3.53"}}}, "notes_on_the_results": {"doubts": ["In cell 4, 1 of r²SCAN+rVV10's relaxations to a site didn't converge, so a lower site may have been missed."]}, "run_times": ["r²SCAN+rVV10 relaxation and vibrations of the free gas, in VASP (2 atoms): 667 s on 16 vCPUs (AMD EPYC).", "single points in r²SCAN+rVV10, then rev-vdW-DF2, then r²SCAN, then PBE0-D3(BJ), in VASP, 16 runs (2 to 127 atoms): 187 to 1,964 s each on 16 vCPUs (AMD EPYC, Intel Xeon).", "r²SCAN+rVV10 relaxation of the film alone, in VASP, 10 runs (125 atoms): 247 to 1,303 s each on 16 vCPUs (AMD EPYC, Intel Xeon).", "the search for sites and paths with the learned potential PET-MAD-S 1.6, 5 runs (127 atoms): 4,851 to 10,535 s each on 16 vCPUs (AMD EPYC).", "r²SCAN+rVV10 relaxation of the gas at a site, in VASP, 20 runs (127 atoms): 212 to 2,555 s each on 16 vCPUs (AMD EPYC, Intel Xeon).", "r²SCAN+rVV10 search for the saddle at a top, in VASP, 56 runs (127 atoms): 331 to 2,485 s each on 16 vCPUs (AMD EPYC, Intel Xeon).", "r²SCAN+rVV10 relaxations from both sides of the highest top, in VASP, 7 runs (127 atoms): 673 to 2,596 s each on 16 vCPUs (AMD EPYC, Intel Xeon).", "single points in r²SCAN+rVV10, in VASP, 10 runs (125 atoms): 229 to 524 s each on 16 vCPUs (AMD EPYC, Intel Xeon).", "r²SCAN+rVV10 vibrations of the gas in the held film, in VASP, 10 runs (127 atoms): 641 to 1,052 s each on 16 vCPUs (AMD EPYC, Intel Xeon)."]}